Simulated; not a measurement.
{"formula": "Na2CaCdF6", "space_group": "P2_1/c", "property": "orbital make-up of the electronic states", "method": {"name": "r²SCAN, with Löwdin's projections of the states", "program": "our DFT code", "known_error": "In our tests on 61 crystals, our DFT code and VASP agreed within 0.05 eV on a centre and 1 point on a share nine times in ten, but another choice of orbitals often changes a share by 10 to 60% of itself, and typically moves a centre by 0.1 eV, or by 0.3 for an early metal's d and 0.7 for a metal's p."}, "notes": ["Our DFT code projects the states on free atoms' orbitals, made orthogonal by Löwdin's method, and our own script averages over energy, so counts and shares are approximate.", "A shell's centre is the mean energy of the middle 80% of its filled states, over all its element's atoms, and its marks are the means around their 10% and 90% points. Its count includes its share of the bonds, so a formally empty shell has one too.", "What a shell has below the lowest energy that is counted, as in the 2s bands of N, O and F, is left out, so its count can be short.", "In our tests against measurement (in arXiv:1505.05245 and arXiv:2007.11150), r²SCAN put the d states of Zn and Cd 1.6 to 3.2 eV too high.", "Energies are from the valence-band top, and states are counted down to −12 eV, or −17 for Cd 4d. A shell may have gaps between its marks, so its centre is a mean and needn't be a level. Weight in a distant band can pull a mark far out, and the centre too.", "The shares of the highest filled and the lowest empty state are means over any states that are degenerate with them. Those within 0.3 eV can differ, since a flatter band nearby can outweigh that state.", "The empty d shell of Ca is projected on for the shares, and not for the counts.", "The d shell of Ca is wide enough to take in part of the neighbours' states, so its weight in the filled states can be too high.", "The remaining notes are on the crystal's structure and ground state.", "The gap of a halide in r²SCAN is typically 25 to 35% too narrow, by our tests."], "caution": "Some of these results are doubtful; see the notes after them.", "structure": {"cell": {"a": 5.718, "b": 5.945, "c": 10.034, "beta": 124.42}, "sites": [["Na", "4e", 0.2623, 0.0557, 0.7517], ["Ca", "2a", 0, 0, 0], ["Cd", "2d", 0.5, 0, 0.5], ["F", "4e", 0.1138, 0.0803, 0.2505], ["F", "4e", 0.2546, 0.6841, 0.0738], ["F", "4e", 0.3931, 0.1843, 0.0708]], "relaxed_in": "r²SCAN", "starting_structure": "a calculated one from the Alexandria database"}, "values": {"filled_shells": {"Cd 4d": {"electrons_per_atom": 9.9, "centre_eV": -4.5, "lower_mark_eV": -4.9, "upper_mark_eV": -1.9}, "F 2p": {"electrons_per_atom": 5.8, "centre_eV": -1.34, "lower_mark_eV": -2.6, "upper_mark_eV": -0.5}}, "shares_within_0.3_eV_of_the_valence_band_top_percent": {"F 2p": 79, "Cd 4d": 18, "Ca 3d": 1, "the rest": 1}, "shares_within_0.3_eV_of_the_conduction_band_bottom_percent": {"F 2p": 6, "the rest": 93}, "shares_of_the_highest_filled_state_percent": {"F 2p": 79, "Cd 4d": 20, "the rest": 1}, "shares_of_the_lowest_empty_state_percent": {"F 2p": 5, "the rest": 95}}, "ground_state": {"method": "r²SCAN", "program": "our DFT code", "energy_above_hull_meV_per_atom": 49, "magnetic_order": "none"}, "notes_on_the_results": {"notes": ["The rest of the states lies in shells that aren't named, such as most elements' outer s, or in no orbital, as between the atoms. At the conduction-band bottom it is so large that the named shells are a poor description. Most metals' empty p shells aren't projected on, so their neighbours' counts and shares take in part of that weight."]}, "run_times": {"this_property": ["Our DFT code, r²SCAN single point with density of states, 2 runs (20 atoms, 75 k-points, 700-point k-mesh for the density of states): 54 s each on 16 vCPUs (Intel Xeon).", "Of these, the runs added for the analysis of the shells (methods run: r²SCAN) used 14 vCPU-minutes.", "Of these, the runs added for the analysis of the band edges (methods run: r²SCAN) used 14 vCPU-minutes.", "A calculation may also rest on runs that weren't added for it."]}}